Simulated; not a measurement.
{"formula": "PtZnGe", "space_group": "F-43m", "property": "relaxed structure and formation energy", "method": {"name": "r²SCAN", "program": "our DFT code", "known_error": "On alloys and other crystals with few anions or none in our tests, it missed measured formation enthalpies by 0.05 eV per atom and volumes by 1.5% on average. Its competing phases and elements may have used any of our builds. Put on one zero, their energies agreed within 0.13 meV per atom in nine of ten, but about one magnetic run in fifty ended in another state."}, "notes": ["A learned potential took the relaxation's first steps, and DFT finished it. No distortion of lower symmetry was looked for, except any that an order of spins or orbitals brings, so the crystal may be unstable against one.", "The values with spin–orbit coupling rest on a further run, with no atom moved. All the others leave it out. In our tests on six compounds, our DFT code and VASP differed by 0.01 eV per atom on average in the coupling's effect on the formation energy.", "The hull is built from a list of measured and predicted phases of these elements, in the same method. Most of those were relaxed by a learned potential and then loosely by DFT, which in a few left the potential's cell as it was.", "In our tests the cohesive energies of 22 transition metals missed by 0.4 eV per atom on average, and a compound carries its elements' errors in proportion.", "The states at the Fermi level are averaged over about 0.1 eV.", "The formation energy is relative to fcc Pt, hcp Zn and diamond Ge.", "Our list of phases has no other structure of this formula, so none was compared."], "values": {"formation_energy_eV_per_atom": -0.397, "energy_above_hull_meV_per_atom": 31, "cohesive_energy_eV_per_atom": 4.07, "band_gap_eV": 0.0, "states_at_fermi_level_per_eV_per_atom": 0.39, "unenhanced_sommerfeld_coefficient_mJ_per_K2_per_mol_of_atoms": 0.92, "density_g_per_cm3": 10.68, "volume_Å3_per_atom": 17.26, "magnetic_order": "none", "formation_energy_with_spin_orbit_eV_per_atom": -0.383, "band_gap_with_spin_orbit_eV": 0.0, "states_at_fermi_level_with_spin_orbit_per_eV_per_atom": 0.4, "dimensions_of_bonding": 3, "is_polar": false, "nearest_neighbours_Å": {"Pt–Ge": 2.56, "Pt–Zn": 2.56}, "neighbours": {"Pt": "4 Ge at 2.56 Å and 4 Zn at 2.56 Å", "Zn": "4 Pt at 2.56 Å and 6 Ge at 2.96 Å", "Ge": "4 Pt at 2.56 Å and 6 Zn at 2.96 Å"}, "lowest_mixture_of_other_formulas": [{"formula": "Pt7Zn12", "space_group": "Pbam", "share_of_atoms": 0.528, "formation_energy_eV_per_atom": -0.542, "structure_is_from": "the Materials Project"}, {"formula": "Pt2Ge3", "space_group": "Pnma", "share_of_atoms": 0.347, "formation_energy_eV_per_atom": -0.408, "structure_is_from": "the Materials Project"}, {"formula": "Ge", "share_of_atoms": 0.125}], "energy_above_that_mixture_meV_per_atom": 31}, "structure": {"cell": {"a": 5.917}, "sites": [["Pt", "4a", 0, 0, 0], ["Zn", "4c", 0.25, 0.25, 0.25], ["Ge", "4d", 0.75, 0.75, 0.75]], "relaxed_in": "r²SCAN", "before_relaxation": {"source": "a calculated one from the Alexandria database", "space_group": "F-43m", "cell": {"a": 5.996}, "sites": [["Pt", "4a", 0, 0, 0], ["Zn", "4c", 0.25, 0.25, 0.25], ["Ge", "4d", 0.75, 0.75, 0.75]]}}, "notes_on_the_results": {"notes": ["The relaxed crystal is itself among the listed phases, one from Alexandria.", "No lower state came from starting with parallel spins."]}, "run_times": {"relaxation_and_ground_state": ["The learned potential PET-MAD, first guess at the structure, which DFT may not use (3 atoms): 14 s on 4 vCPUs (Intel Xeon).", "Our DFT code, r²SCAN single point, 4 runs (3 atoms): from 3 s (6×6×6 k-mesh, spin-polarised) to 6 s (9×9×9 k-mesh, spin-polarised, light settings) on 4 vCPUs, summing to 17 s.", "Our DFT code, r²SCAN relaxation, 2 runs (3 atoms): 6 s (9×9×9 k-mesh, 5 steps) and 13 s (16×16×16 k-mesh, 4 steps) on 4 vCPUs (AMD EPYC).", "Our DFT code, r²SCAN single point with band energies (3 atoms, 1,024 k-points, bands at 145 k-points): 9 s on 4 vCPUs (AMD EPYC).", "Our DFT code, r²SCAN single point with density of states (3 atoms, 14×14×14 k-mesh): 9 s on 4 vCPUs (AMD EPYC).", "Our DFT code, r²SCAN+SOC single point with density of states (3 atoms, 14×14×14 k-mesh): 20 s on 4 vCPUs (Intel Xeon 6975P-C).", "Together these used 5.9 vCPU-minutes."]}}